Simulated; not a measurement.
{"material": "amorphous SiO₂/largely crystalline HfO₂ with an oxide layer of Zr", "family": "dipole layers between amorphous silica and largely crystalline hafnia", "design": {"dopant": "Zr", "codopant": null, "share": 50}, "added_cations_1e14_per_cm2": {"Zr": 7.26}, "method": "Learned potentials made this structure. NEP89 quenched the two films, and PET-MAD relaxed them, and then, with every mass set to 25 u, melted the middle of the stack at 5000 K, held it at 3200 K for 4.5 ps, cooled it to 1400 K in 9 ps and then to 100 K, and relaxed it. r²SCAN at 500 eV (PAW, Γ point, dipole correction) then relaxed it for up to 12 steps, towards 0.12 eV/Å. Atoms tagged 0 stayed where the potentials put them, and those tagged 2 moved as one body. The undoped stacks' and crystalline oxides' values were calculated beforehand in the DFT code, with the same PAW files. A threshold shift is the vacuum step of a blank, which is the same stack with a layer of HfO₂, less this stack's.", "check_against_measurements": "This method missed its check: for six elements, differences between mean shifts were 0.32 V off, where 0.25 was allowed and predicting no change gives 0.44. That supports a large change's direction, and not its size. The other quantities are unchecked. No measured shift was compared for Zr.", "limits": "There is no silicon channel, gate metal or fixed charge, and the layer was put at the interface by hand. The potentials have no explicit long-range electrostatics. PET-MAD's energies favour large dipoles more than r²SCAN's do, so it probably exaggerates differences between layers. The slab's free faces can set its gap. The melt's height is fixed by an assumed volume for each oxide, which the added thickness mostly repeats.", "note": "This is one small glass. Its step scatters from glass to glass by 0.6 to 1.2 V, depending on the layer, so only the mean of many is a prediction. A state's shares are as the DFT code divides it among the atoms, and another division would give other shares.", "zero_of_the_shifts": "The blank only adds HfO₂ to HfO₂, which should shift nothing, yet its vacuum step lies 0.26 ± 0.05 V from that of the stack with no layer, for an unknown cause. So the zero of these shifts is unsure by about that much, and those from the blank were mostly more negative than the measured ones. This layer's mean shift is negative from the blank and positive from the stack with no layer, so the calculation doesn't show which way it moves a threshold.", "threshold_shift_of_all_cells_V": {"mean": -0.075, "standard_error": 0.065, "cells": 125, "mean_from_the_stack_with_no_layer": 0.199}, "left_out_of_the_mean_because": "the gap was under 0.2 eV", "r2SCAN": {"vacuum_step_hafnia_less_silica_eV": 0.448, "slab_gap_eV": 0.036, "highest_filled_state_shares": {"O": 0.96, "Si": 0.0, "Hf": 0.03, "Zr": 0.01}, "lowest_empty_state_shares": {"O": 0.36, "Si": 0.64, "Hf": 0.0, "Zr": 0.0}, "threshold_shift_V": -1.865, "largest_force_left_eV_per_angstrom": 0.161, "dopants": {"Zr": {"effective_coordination_number": 5.35, "oxygen_bond_angstrom": 2.088, "share_of_its_oxygens_on_Si": 0.43, "share_of_its_oxygens_on_Hf": 0.57}}, "Si_O_Si_bridges": 40, "oxygens_on_one_Si": 15, "O_O_bonds": 0}, "structure_from_the_learned_potentials": {"cell_angstrom": [10.5, 10.5, 29.0], "elements": "O O O O O O Si O O O O O Si Si O O Si O O Si O O Si Si O O O Si O Si Si O O O O O Si O O O Si O O Si Si Si O Si Si Si Si Si O O Si Si O O O O O Si O O Si O O O O O O O Hf O Hf Hf O Hf Hf Hf O Hf O O O O O O O Hf Hf O Hf Hf O O O O Hf O O O Hf O O O O Hf O O O O O Hf O O O Hf Hf Hf O Hf O O O Hf Hf O O O O O O O O O O Hf Hf O O O Hf O O O O O Zr O Zr Zr O O O Zr O O O O Zr O Zr Zr O O Zr O", "tags": "110111010000111101000011111101010110011010100010111110011111100110000001211121212222122121212111212211212112111221112111122221221122122221211122111111111111111111111111", "positions_angstrom": [[8.154, 7.98, 13.699], [2.944, 3.613, 11.775], [5.738, 10.232, 6.205], [4.68, 7.587, 11.611], [0.275, 5.455, 11.282], [3.077, 10.087, 10.361], [6.43, 6.566, 7.433], [7.62, 9.708, 11.935], [1.25, 0.537, 7.318], [0.655, 1.933, 5.198], [3.642, 8.702, 6.643], [6.142, 5.999, 8.955], [6.608, 4.183, 12.361], [3.483, 7.265, 10.53], [10.004, 1.4, 9.043], [2.176, 8.04, 11.246], [0.728, 7.141, 7.834], [2.212, 1.871, 9.347], [9.621, 7.134, 5.287], [8.644, 1.46, 8.172], [10.139, 5.967, 7.592], [3.02, 0.403, 5.525], [4.124, 2.58, 11.958], [4.046, 2.392, 16.79], [3.047, 5.762, 10.717], [9.523, 3.604, 15.288], [9.614, 7.879, 11.466], [8.111, 8.194, 12.05], [0.461, 9.756, 5.092], [4.884, 6.772, 13.022], [0.999, 1.764, 8.355], [4.9, 1.06, 16.401], [2.16, 6.698, 7.182], [0.681, 7.289, 9.419], [4.417, 1.717, 10.586], [4.944, 6.432, 6.719], [1.363, 0.512, 5.702], [8.782, 6.138, 9.671], [9.778, 2.097, 12.894], [7.773, 0.113, 7.946], [3.506, 0.889, 9.545], [8.379, 9.39, 5.776], [7.064, 4.505, 10.838], [7.14, 9.61, 6.833], [4.124, 10.233, 6.582], [3.674, 7.267, 7.354], [7.92, 3.926, 13.246], [10.28, 2.947, 6.182], [10.108, 6.664, 10.484], [0.142, 0.728, 13.077], [2.202, 2.489, 14.274], [7.258, 5.961, 10.174], [3.386, 6.392, 13.595], [0.056, 8.493, 7.239], [9.87, 8.713, 5.786], [2.248, 9.606, 11.68], [1.502, 3.895, 13.968], [9.732, 10.072, 13.724], [5.64, 2.909, 12.391], [7.332, 5.164, 16.155], [7.185, 9.509, 15.766], [9.252, 5.818, 6.235], [8.962, 2.128, 6.72], [7.138, 7.135, 11.287], [8.792, 2.814, 14.041], [9.746, 4.379, 5.591], [3.961, 7.389, 8.949], [6.796, 8.162, 7.496], [7.65, 5.815, 6.641], [4.055, 0.388, 8.076], [0.745, 3.134, 7.498], [1.258, 1.169, 14.183], [5.272, 6.506, 22.378], [7.428, 5.7, 18.606], [5.704, 9.754, 17.268], [1.351, 9.067, 17.373], [5.271, 2.622, 23.851], [8.598, 4.002, 17.328], [3.521, 3.918, 23.481], [3.486, 7.085, 15.737], [1.772, 2.622, 23.853], [7.022, 9.169, 23.478], [0.022, 0.139, 22.092], [7.021, 2.668, 21.896], [2.819, 7.637, 17.655], [5.274, 7.874, 23.849], [5.271, 10.314, 23.903], [2.765, 2.276, 15.768], [3.519, 2.667, 21.896], [10.452, 2.29, 19.596], [3.521, 9.168, 23.478], [10.345, 5.114, 17.377], [7.019, 3.918, 23.481], [10.408, 8.736, 20.015], [2.076, 9.137, 19.79], [1.86, 1.499, 20.295], [3.521, 0.14, 22.089], [6.922, 0.562, 18.27], [8.769, 6.504, 22.379], [0.025, 7.919, 21.892], [3.662, 5.349, 18.935], [8.682, 1.492, 20.281], [0.022, 9.166, 23.48], [0.204, 7.635, 18.439], [3.522, 5.391, 22.092], [6.907, 3.161, 17.973], [5.086, 1.18, 20.271], [1.771, 6.504, 22.376], [10.009, 9.538, 16.446], [0.094, 0.005, 18.908], [4.731, 3.794, 16.567], [8.772, 7.873, 23.85], [8.771, 10.315, 23.908], [6.749, 2.178, 19.693], [7.906, 1.611, 14.62], [9.305, 3.997, 19.402], [0.022, 2.666, 21.899], [7.264, 7.437, 19.563], [0.124, 5.594, 19.3], [3.271, 0.27, 19.374], [5.724, 5.408, 12.864], [5.272, 1.255, 22.378], [3.522, 7.917, 21.894], [1.771, 5.064, 23.904], [5.271, 5.064, 23.905], [3.37, 3.61, 19.906], [1.771, 1.254, 22.38], [8.773, 2.623, 23.853], [6.937, 8.125, 17.69], [1.337, 3.944, 19.627], [8.768, 5.064, 23.907], [7.02, 5.39, 22.091], [9.312, 6.907, 15.73], [7.025, 7.919, 21.893], [1.771, 7.872, 23.848], [7.024, 0.142, 22.09], [1.772, 10.314, 23.906], [3.46, 7.422, 19.533], [0.02, 3.918, 23.482], [8.518, 9.178, 19.502], [5.374, 6.882, 20.188], [9.102, 6.746, 20.3], [8.773, 1.256, 22.382], [0.019, 5.39, 22.093], [2.208, 5.59, 16.0], [4.295, 9.08, 15.905], [3.544, 2.31, 18.362], [5.495, 0.119, 13.692], [0.422, 5.273, 15.382], [5.157, 6.533, 16.72], [7.107, 7.089, 15.753], [1.961, 5.321, 12.335], [5.414, 3.794, 19.871], [4.631, 9.243, 18.952], [0.913, 0.075, 11.781], [8.874, 0.039, 17.816], [5.548, 7.475, 14.315], [9.498, 2.04, 17.719], [1.704, 6.561, 20.317], [2.56, 0.102, 17.552], [5.609, 4.932, 17.997], [2.936, 9.65, 13.116], [3.864, 0.048, 14.636], [7.418, 10.291, 13.919], [1.665, 8.417, 15.466], [3.503, 1.926, 13.386], [10.244, 8.241, 14.641], [0.598, 6.525, 13.795]]}, "structure_after_r2SCAN": {"cell_angstrom": [10.5, 10.5, 29.0], "elements": "O O O O O O Si O O O O O Si Si O O Si O O Si O O Si Si O O O Si O Si Si O O O O O Si O O O Si O O Si Si Si O Si Si Si Si Si O O Si Si O O O O O Si O O Si O O O O O O O Hf O Hf Hf O Hf Hf Hf O Hf O O O O O O O Hf Hf O Hf Hf O O O O Hf O O O Hf O O O O Hf O O O O O Hf O O O Hf Hf Hf O Hf O O O Hf Hf O O O O O O O O O O Hf Hf O O O Hf O O O O O Zr O Zr Zr O O O Zr O O O O Zr O Zr Zr O O Zr O", "tags": "110111010000111101000011111101010110011010100010111110011111100110000001211121212222122121212111212211212112111221112111122221221122122221211122111111111111111111111111", "positions_angstrom": [[8.158, 7.554, 13.748], [3.237, 3.183, 11.701], [5.738, 10.232, 6.205], [4.796, 7.083, 11.547], [0.431, 5.016, 10.956], [2.578, 9.729, 9.88], [6.43, 6.566, 7.433], [7.685, 9.168, 11.846], [1.25, 0.537, 7.318], [0.655, 1.933, 5.198], [3.642, 8.702, 6.643], [6.142, 5.999, 8.955], [6.692, 3.608, 12.011], [3.587, 6.86, 10.466], [9.966, 1.456, 9.056], [2.276, 7.588, 11.158], [0.728, 7.141, 7.834], [2.201, 1.798, 9.369], [9.621, 7.134, 5.287], [8.644, 1.46, 8.172], [10.139, 5.967, 7.592], [3.02, 0.403, 5.525], [4.267, 2.023, 11.986], [3.918, 1.746, 16.622], [3.151, 5.344, 10.486], [9.62, 2.934, 14.948], [9.68, 7.316, 11.624], [8.147, 7.673, 12.108], [0.461, 9.756, 5.092], [5.005, 6.12, 12.866], [0.999, 1.764, 8.355], [4.716, 0.409, 16.13], [2.16, 6.698, 7.182], [0.583, 7.227, 9.421], [4.264, 0.971, 10.735], [4.944, 6.432, 6.719], [1.363, 0.512, 5.702], [8.792, 5.851, 9.62], [9.824, 1.543, 12.606], [7.773, 0.113, 7.946], [3.321, 0.594, 9.513], [8.379, 9.39, 5.776], [7.026, 4.04, 10.456], [7.14, 9.61, 6.833], [4.124, 10.233, 6.582], [3.674, 7.267, 7.354], [8.107, 3.517, 12.781], [10.28, 2.947, 6.182], [10.162, 6.303, 10.424], [0.135, 0.176, 12.931], [2.251, 1.966, 14.165], [7.276, 5.612, 10.102], [3.472, 5.832, 13.411], [0.056, 8.493, 7.239], [9.87, 8.713, 5.786], [2.134, 9.186, 11.361], [1.552, 3.325, 13.689], [9.757, 9.596, 13.719], [5.87, 2.23, 12.095], [7.402, 4.21, 15.684], [7.374, 9.484, 15.803], [9.252, 5.818, 6.235], [8.962, 2.128, 6.72], [7.219, 6.51, 11.446], [8.82, 2.339, 13.658], [9.746, 4.379, 5.591], [3.961, 7.389, 8.949], [6.796, 8.162, 7.496], [7.65, 5.815, 6.641], [4.055, 0.388, 8.076], [0.745, 3.134, 7.498], [1.366, 0.631, 13.904], [5.243, 5.662, 22.107], [7.462, 5.166, 17.996], [5.683, 9.142, 17.025], [1.347, 8.355, 17.142], [5.242, 1.778, 23.58], [8.64, 3.134, 16.991], [3.493, 3.074, 23.21], [3.595, 6.381, 15.562], [1.743, 1.779, 23.583], [6.994, 8.325, 23.208], [-0.007, -0.705, 21.822], [6.993, 1.824, 21.626], [2.834, 6.93, 17.405], [5.245, 7.03, 23.578], [5.243, 9.47, 23.632], [2.538, 1.856, 15.741], [3.491, 1.823, 21.625], [10.424, 1.465, 19.31], [3.493, 8.324, 23.208], [10.349, 4.293, 17.11], [6.991, 3.074, 23.21], [10.434, 7.964, 19.762], [2.078, 8.354, 19.54], [1.798, 0.66, 20.04], [3.493, -0.704, 21.818], [6.845, -0.149, 18.174], [8.741, 5.66, 22.108], [-0.004, 7.075, 21.622], [3.607, 4.59, 18.727], [8.679, 0.69, 20.017], [-0.007, 8.322, 23.209], [0.204, 6.847, 18.197], [3.494, 4.547, 21.821], [6.932, 2.506, 17.819], [5.055, 0.411, 20.034], [1.742, 5.66, 22.106], [9.997, 8.67, 16.223], [0.088, -0.811, 18.583], [4.716, 3.098, 16.451], [8.743, 7.029, 23.579], [8.742, 9.471, 23.637], [6.744, 1.43, 19.486], [7.755, 1.27, 14.152], [9.265, 3.192, 19.096], [-0.006, 1.822, 21.628], [7.273, 6.75, 19.243], [0.082, 4.793, 19.035], [3.278, -0.489, 19.162], [5.649, 4.684, 12.539], [5.244, 0.411, 22.107], [3.494, 7.074, 21.623], [1.743, 4.22, 23.633], [5.242, 4.22, 23.635], [3.306, 2.876, 19.726], [1.743, 0.41, 22.11], [8.744, 1.78, 23.583], [7.009, 7.588, 17.347], [1.288, 3.133, 19.384], [8.739, 4.22, 23.636], [6.992, 4.546, 21.82], [9.426, 6.119, 15.45], [6.996, 7.075, 21.622], [1.742, 7.029, 23.577], [6.995, -0.702, 21.82], [1.744, 9.47, 23.635], [3.451, 6.648, 19.285], [-0.008, 3.074, 23.212], [8.519, 8.416, 19.294], [5.413, 6.053, 19.83], [9.017, 5.909, 20.01], [8.745, 0.412, 22.111], [-0.009, 4.547, 21.822], [2.254, 4.948, 15.79], [4.401, 8.349, 15.616], [3.51, 1.57, 18.205], [5.512, -0.627, 13.59], [0.466, 4.616, 15.147], [5.204, 5.772, 16.59], [7.205, 6.107, 15.706], [2.061, 4.81, 12.14], [5.366, 3.043, 19.699], [4.647, 8.491, 18.702], [0.709, -0.559, 11.598], [8.745, -0.784, 17.538], [5.738, 6.61, 14.209], [9.436, 1.213, 17.402], [1.678, 5.762, 20.051], [2.593, -0.648, 17.317], [5.589, 4.18, 17.894], [3.031, 9.453, 12.634], [3.815, -0.67, 14.409], [7.45, 9.838, 13.826], [1.773, 7.891, 15.166], [3.699, 1.502, 13.476], [10.286, 7.606, 14.423], [0.723, 5.898, 13.564]]}, "run_times": ["melt and quench of 2 cells with the learned potential PET-MAD, 64 runs (168 atoms): 2,068 to 5,684 s each on 4 vCPUs (AMD EPYC, Intel Xeon).", "r²SCAN relaxation, 127 runs (168 atoms): 86 to 1,013 s each on 16 vCPUs (AMD EPYC, Intel Xeon).", "HSE06 single point, 4 runs (168 atoms): 453 to 601 s each on 16 vCPUs (AMD EPYC)."]}